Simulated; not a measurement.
{"formula": "Cu3Au2Be2", "space_group": "C2/m", "property": "relaxed structure and formation energy", "method": {"name": "r²SCAN", "program": "our DFT code", "known_error": "On alloys and other crystals with few anions or none in our tests, it missed measured formation enthalpies by 0.05 eV per atom and volumes by 1.5% on average. Its competing phases and elements may have used any of our builds. Put on one zero, their energies agreed within 0.13 meV per atom in nine of ten, but about one magnetic run in fifty ended in another state."}, "notes": ["A learned potential took the relaxation's first steps, and DFT finished it. No distortion of lower symmetry was looked for, except any that an order of spins or orbitals brings, so the crystal may be unstable against one.", "The values with spin–orbit coupling rest on a further run, with no atom moved. All the others leave it out. In our tests on six compounds, our DFT code and VASP differed by 0.01 eV per atom on average in the coupling's effect on the formation energy.", "The hull is built from a list of measured and predicted phases of these elements, in the same method. Most of those were relaxed by a learned potential and then loosely by DFT, which in a few left the potential's cell as it was.", "In our tests the cohesive energies of 22 transition metals missed by 0.4 eV per atom on average, and a compound carries its elements' errors in proportion.", "The states at the Fermi level are averaged over about 0.1 eV.", "A label such as Cu1 counts that element's sites, in the structure's order.", "The formation energy is relative to fcc Cu, fcc Au and hcp Be.", "Our list of phases has no other structure of this formula, so none was compared."], "values": {"formation_energy_eV_per_atom": -0.098, "energy_above_hull_meV_per_atom": 6, "cohesive_energy_eV_per_atom": 3.83, "band_gap_eV": 0.0, "states_at_fermi_level_per_eV_per_atom": 0.24, "unenhanced_sommerfeld_coefficient_mJ_per_K2_per_mol_of_atoms": 0.56, "density_g_per_cm3": 11.74, "volume_Å3_per_atom": 12.18, "magnetic_order": "none", "formation_energy_with_spin_orbit_eV_per_atom": -0.113, "band_gap_with_spin_orbit_eV": 0.0, "states_at_fermi_level_with_spin_orbit_per_eV_per_atom": 0.24, "dimensions_of_bonding": 3, "is_polar": false, "nearest_neighbours_Å": {"Cu–Be": 2.32, "Au–Be": 2.42}, "neighbours": {"Cu1": "4 Be at 2.32 Å, 2 Cu at 2.55 Å and 6 Au (4 at 2.69 and 2 at 2.90 Å)", "Cu2": "3 Be (1 at 2.36 and 2 at 2.40 Å), 4 Cu (1 at 2.51, 1 at 2.55 and 2 at 2.57 Å) and 5 Au (1 at 2.66, 2 at 2.75 and 2 at 2.76 Å) [distorted cuboctahedron]", "Au": "4 Be (2 at 2.42, 1 at 2.46 and 1 at 2.51 Å) and 8 Cu at 2.66 to 2.90 Å", "Be": "5 Cu (2 at 2.32, 1 at 2.36 and 2 at 2.40 Å) and 4 Au (2 at 2.42, 1 at 2.46 and 1 at 2.51 Å)"}, "shortest_distances_of_other_pairs_Å": {"Be–Be": 2.96, "Au–Au": 3.34}, "lowest_mixture_of_other_formulas": [{"formula": "CuAuBe4", "space_group": "F-43m", "share_of_atoms": 0.429, "formation_energy_eV_per_atom": -0.179, "structure_is_from": "Alexandria"}, {"formula": "Cu3Au", "space_group": "Pm-3m", "share_of_atoms": 0.286, "formation_energy_eV_per_atom": -0.041, "structure_is_from": "the Materials Project"}, {"formula": "CuAu", "space_group": "P4/mmm", "share_of_atoms": 0.286, "formation_energy_eV_per_atom": -0.055, "structure_is_from": "the Materials Project"}], "energy_above_that_mixture_meV_per_atom": 6}, "structure": {"cell": {"a": 8.151, "b": 3.586, "c": 6.158, "beta": 108.68}, "sites": [["Cu", "2a", 0, 0, 0], ["Cu", "4i", 0.1315, 0, 0.4355], ["Au", "4i", 0.3713, 0, 0.2276], ["Be", "4i", 0.3357, 0, 0.8066]], "relaxed_in": "r²SCAN", "before_relaxation": {"source": "a calculated one from the Alexandria database", "space_group": "C2/m", "cell": {"a": 8.233, "b": 3.626, "c": 6.217, "beta": 108.6}, "sites": [["Cu", "2a", 0, 0, 0], ["Cu", "4i", 0.1316, 0, 0.4356], ["Au", "4i", 0.3709, 0, 0.2267], ["Be", "4i", 0.3354, 0, 0.8072]]}}, "notes_on_the_results": {"notes": ["The relaxed crystal is itself among the listed phases, one from Alexandria.", "No lower state came from starting with parallel spins."]}, "run_times": {"relaxation_and_ground_state": ["The learned potential PET-MAD, first guess at the structure, which DFT may not use (7 atoms): 9 s on 4 vCPUs (AMD EPYC).", "Our DFT code, r²SCAN single point, 4 runs (7 atoms): from 14 s (400 k-points, light settings) to 26 s (400 k-points, spin-polarised, light settings) on 4 vCPUs (Intel Xeon), summing to 85 s.", "Our DFT code, r²SCAN single point (7 atoms, 1,152 k-points): 16 s on 16 vCPUs (Intel Xeon).", "Our DFT code, r²SCAN relaxation, 2 runs (7 atoms): 15 s (480 k-points, 6 steps) and 23 s (1,152 k-points, 4 steps) on 16 vCPUs (Intel Xeon).", "Our DFT code, r²SCAN single point with band energies (7 atoms, 576 k-points, bands at 743 k-points): 15 s on 16 vCPUs (Intel Xeon).", "Our DFT code, r²SCAN single point with density of states (7 atoms, 240 k-points, 1,920-point k-mesh for the density of states): 11 s on 16 vCPUs (Intel Xeon).", "Our DFT code, r²SCAN+SOC single point with density of states (7 atoms, 240 k-points, 1,920-point k-mesh for the density of states): 45 s on 16 vCPUs (Intel Xeon).", "Together these used 40 vCPU-minutes."]}}